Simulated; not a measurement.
{"material": "amorphous Y₀.₆Hf₀.₄O₁.₇ on monolayer MoS₂", "family": "amorphous insulators on monolayer channels", "design": {"channel": "MoS2", "host": "Y", "guest": "Hf", "share": 0.4, "nitrogen": 0}, "what": "one periodic stack of amorphous Y₀.₆Hf₀.₄O₁.₇ and monolayer MoS₂, with two interfaces", "formula": "Hf16Mo12Y24H8O72S24", "method": "A stack is periodic, with one perfect trigonal prismatic sheet of 12 formula units between the two faces of a film of the insulator. The film was melted and quenched alone by the learned potential PET-MAD, with every mass set to 25 u, and four hydrogens on each face, which extra anions balance (two H₂O in an oxide). Restraints kept it within 21 Å, the anions apart, and each hydrogen on an anion near its face. That potential, with D3's dispersion, laid the sheet on the film and set the stack's height. Then r²SCAN+rVV10 relaxed its atoms for up to about eight steps at Γ, and r²SCAN at one other k-point lined up the sheet and the film's middle by the potentials at their atoms. The insulator's edges are medians over 6 cells of the glass alone, which PET-MAD quenched and r²SCAN relaxed. They are from PBE0 with 1/ε∞ of exact exchange, in one snapshot of PET-MAD's zero-point and 300 K vibrations. The sheet is cut from the 2H crystal, as r²SCAN+rVV10 relaxes that. Its edges are the free sheet's in HSE06, each moved as spin–orbit coupling moves r²SCAN's. The code is our DFT code, but for the crystal, the spin–orbit shifts and the glass's ε∞, which are VASP's.", "check_against_measurements": {"summary": "This method failed its check, against 20 barriers for holes by photoemission on MoS₂ and WS₂ of one or more layers. A change of insulator was 1.31 eV off (root mean square), where 0.5 was allowed and predicting no change gives 1.28. The values were 1.0 eV off, and the worst, one each of TiO₂ and ZnO, 2.5 eV. Three changes of channel on silica were 0.95 eV off, against 0.57. Six conduction edges by internal photoemission were from 0.4 eV too low to 1.4 eV too high. These figures are from before hydrogen was tethered to the anions in the melt. The channel's gap, which the barrier for electrons subtracts, is unchecked, as are the density, the permittivity and the bonds.", "properties": {}}, "caveats": ["The barriers rest on the dipoles of the film's faces, which the potential and the assumed amount of hydrogen set, and the standard errors leave that out. The potential feels no long-range field, and nothing keeps a film unpolarised. So a stack's barriers are for the film's middle, between faces whose own can differ by 2 eV. An insulator that is grown on a sheet may meet it quite differently, and its screening of the sheet's gap isn't included.", "A stack has a gap if r²SCAN gives it over 0.3 eV at its one k-point. The others are averaged in, and the mean is unsound if they are the majority.", "By our own rule, a cell is partly crystallised if its cations' strongest Bragg peak is over half a perfect crystal's. Glassy ones have 0.15 to 0.4 of it, and some lie between.", "The hybrid's gaps of these glasses can miss those of real films by about 2 eV either way. Silica's is 9.9 eV against a measured 8.9 (Afanas'ev and Stesmans, 2000).", "The quick quench leaves defects in some films, such as molecules of water, or silicon with under four anions."], "this_stack": {"electron_barrier_ev": 3.097, "hole_barrier_ev": 0.811, "r2scan_gap_at_one_k_point_ev": 1.83}, "mean_of_all_stacks": {"electron_barrier_ev": 3.19, "hole_barrier_ev": 0.718, "percent_with_a_gap": 100.0}, "partly_crystallised": false, "strongest_bragg_peak_of_the_cations": 0.391, "closest_pair_across_without_hydrogen": {"atoms": "S–O", "angstrom": 3.04}, "hydrogens_on_no_anion": 0, "oxygens_with_two_or_more_hydrogens": 0, "quench_ps": 14.7, "structure_from_learned_potential": {"lattice_angstrom": [[11.0, 0.0, 0.0], [-5.5, 9.526, 0.0], [0.0, 0.0, 23.678]], "sites_fractional": [["Mo", 0.1788, 0.6989, 0.066], ["S", 0.8447, 0.3646, 0.9996], ["S", 0.8437, 0.3648, 0.131], ["Mo", 0.3442, 0.0301, 0.0657], ["S", 0.0131, 0.6986, 0.0005], ["S", 0.0112, 0.6973, 0.1318], ["Mo", 0.1793, 0.1989, 0.0661], ["S", 0.8464, 0.8667, 0.0005], ["S", 0.8438, 0.8632, 0.1316], ["Mo", 0.3444, 0.5305, 0.0648], ["S", 0.0112, 0.199, 0.0017], ["S", 0.0112, 0.198, 0.1313], ["Mo", 0.5109, 0.8655, 0.0648], ["S", 0.1769, 0.5318, 1.0], ["S", 0.1786, 0.5328, 0.1312], ["Mo", 0.5097, 0.3637, 0.0645], ["S", 0.1775, 0.0317, 0.0014], ["S", 0.1787, 0.0318, 0.1318], ["Mo", 0.6794, 0.6975, 0.0645], ["S", 0.3433, 0.3636, 0.9987], ["S", 0.3457, 0.3659, 0.131], ["Mo", 0.8437, 0.0308, 0.0666], ["S", 0.5118, 0.6984, 0.9991], ["S", 0.5143, 0.6996, 0.1282], ["Mo", 0.6765, 0.1975, 0.0652], ["S", 0.3438, 0.8641, 0.9997], ["S", 0.3458, 0.8646, 0.1317], ["Mo", 0.8447, 0.5311, 0.0654], ["S", 0.5097, 0.196, 0.9992], ["S", 0.509, 0.1984, 0.1301], ["Mo", 0.0117, 0.8644, 0.0664], ["S", 0.6781, 0.5296, 0.9991], ["S", 0.6768, 0.5304, 0.1304], ["Mo", 0.0108, 0.3654, 0.0661], ["S", 0.6785, 0.0315, 0.9997], ["S", 0.6755, 0.0313, 0.1316], ["O", 0.3045, 0.5615, 0.4682], ["Y", 0.1704, 0.6482, 0.5901], ["Hf", 0.6794, 0.2128, 0.8002], ["O", 0.4973, 0.8465, 0.5194], ["O", 0.6801, 0.8547, 0.6269], ["O", 0.8589, 0.1218, 0.5964], ["O", 0.833, 0.7827, 0.3341], ["Y", 0.5092, 0.1091, 0.6505], ["Y", 0.8099, 0.3137, 0.5507], ["O", 0.85, 0.2265, 0.73], ["O", 0.0827, 0.3572, 0.252], ["O", 0.6038, 0.1431, 0.3513], ["O", 0.7326, 0.4025, 0.7531], ["Hf", 0.0228, 0.733, 0.4778], ["Y", 0.2002, 0.1502, 0.7144], ["O", 0.8219, 0.5996, 0.6542], ["Hf", 0.3561, 0.0525, 0.8079], ["O", 0.0291, 0.5739, 0.7366], ["O", 0.3994, 0.9491, 0.4271], ["Y", 0.5063, 0.6997, 0.3204], ["O", 0.0059, 0.4247, 0.6204], ["O", 0.4175, 0.2506, 0.6569], ["O", 0.7068, 0.3067, 0.6434], ["Hf", 0.6942, 0.9509, 0.5534], ["O", 0.1714, 0.811, 0.638], ["O", 0.5306, 0.1915, 0.8501], ["Y", 0.04, 0.1097, 0.4684], ["O", 0.0329, 0.956, 0.6553], ["O", 0.856, 0.7122, 0.8826], ["Hf", 0.7515, 0.6327, 0.5777], ["Y", 0.7626, 0.1174, 0.4076], ["O", 0.3716, 0.6767, 0.6161], ["O", 0.0057, 0.2909, 0.5093], ["O", 0.9495, 0.3338, 0.372], ["Y", 0.0122, 0.7666, 0.7044], ["O", 0.4022, 0.8262, 0.3118], ["Y", 0.1739, 0.5805, 0.2676], ["Hf", 0.2632, 0.8422, 0.3594], ["Y", 0.5876, 0.0131, 0.2716], ["O", 0.1438, 0.1272, 0.5552], ["O", 0.4468, 0.1755, 0.4799], ["Hf", 0.1331, 0.9396, 0.587], ["Y", 0.7639, 0.802, 0.4295], ["Y", 0.6016, 0.443, 0.6899], ["O", 0.0948, 0.6586, 0.8567], ["O", 0.0242, 0.9085, 0.4536], ["O", 0.014, 0.5525, 0.5143], ["O", 0.5644, 0.5644, 0.6179], ["O", 0.4529, 0.6763, 0.8314], ["Hf", 0.5176, 0.705, 0.6774], ["O", 0.1283, 0.7488, 0.2973], ["Y", 0.8771, 0.5582, 0.8259], ["Y", 0.8601, 0.0305, 0.6856], ["O", 0.7372, 0.2689, 0.4638], ["Hf", 0.4444, 0.147, 0.3922], ["O", 0.7029, 0.0487, 0.8209], ["O", 0.4929, 0.5415, 0.7291], ["O", 0.9928, 0.0683, 0.7646], ["O", 0.0825, 0.2278, 0.6699], ["O", 0.397, 0.7506, 0.7271], ["Y", 0.9913, 0.9165, 0.8285], ["Y", 0.0863, 0.4637, 0.4456], ["O", 0.668, 0.8571, 0.7326], ["Hf", 0.4219, 0.9846, 0.5123], ["O", 0.5132, 0.0898, 0.7429], ["O", 0.9373, 0.0692, 0.3812], ["O", 0.2791, 0.405, 0.5754], ["Y", 0.2271, 0.6397, 0.7914], ["O", 0.6602, 0.8627, 0.2575], ["O", 0.6693, 0.9, 0.3684], ["O", 0.8027, 0.0049, 0.4799], ["Hf", 0.3796, 0.4579, 0.4186], ["O", 0.3783, 0.6034, 0.242], ["O", 0.2809, 0.0276, 0.346], ["Y", 0.3868, 0.2831, 0.5594], ["Hf", 0.0786, 0.2799, 0.5913], ["O", 0.1862, 0.418, 0.8027], ["O", 0.9779, 0.0849, 0.8785], ["Hf", 0.8326, 0.9534, 0.3071], ["Hf", 0.8069, 0.3278, 0.3093], ["O", 0.6508, 0.236, 0.2463], ["O", 0.347, 0.242, 0.7849], ["O", 0.4604, 0.3337, 0.3871], ["O", 0.8113, 0.1349, 0.2967], ["O", 0.9353, 0.5014, 0.2725], ["O", 0.8622, 0.3473, 0.8394], ["O", 0.7082, 0.4544, 0.5428], ["Y", 0.9712, 0.2287, 0.8145], ["Y", 0.395, 0.4575, 0.8096], ["Y", 0.0914, 0.2623, 0.333], ["O", 0.956, 0.7721, 0.5564], ["Hf", 0.8816, 0.3994, 0.6927], ["Hf", 0.5405, 0.8623, 0.7937], ["O", 0.4746, 0.4473, 0.4918], ["O", 0.214, 0.8344, 0.5246], ["O", 0.7537, 0.4348, 0.3601], ["Y", 0.4488, 0.6173, 0.5395], ["O", 0.8882, 0.7289, 0.7766], ["O", 0.6059, 0.0848, 0.5652], ["O", 0.3512, 0.0594, 0.5808], ["O", 0.0358, 0.0695, 0.2732], ["O", 0.8317, 0.6377, 0.4407], ["O", 0.1829, 0.2882, 0.4187], ["O", 0.369, 0.8763, 0.8187], ["O", 0.1757, 0.9558, 0.7578], ["O", 0.6884, 0.7452, 0.5245], ["O", 0.5636, 0.6242, 0.3958], ["Y", 0.9194, 0.646, 0.3396], ["O", 0.2012, 0.9847, 0.871], ["O", 0.1017, 0.685, 0.4071], ["Y", 0.6592, 0.4217, 0.448], ["O", 0.2717, 0.511, 0.347], ["H", 0.0328, 0.2946, 0.2214], ["H", 0.0974, 0.0309, 0.2757], ["H", 0.4292, 0.6413, 0.2074], ["H", 0.6626, 0.2814, 0.2105], ["H", 0.138, 0.7451, 0.8779], ["H", 0.947, 0.08, 0.9168], ["H", 0.8432, 0.7073, 0.9227], ["H", 0.2202, 0.023, 0.9086]]}, "structure_after_r2scan": {"lattice_angstrom": [[11.0, 0.0, 0.0], [-5.5, 9.526, 0.0], [0.0, 0.0, 23.678]], "sites_fractional": [["Mo", 0.1744, 0.7458, 0.0639], ["S", 0.8404, 0.4136, 0.9967], ["S", 0.8391, 0.4115, 0.129], ["Mo", 0.3401, 0.0787, 0.0631], ["S", 0.009, 0.7459, 0.9983], ["S", 0.0069, 0.7458, 0.1298], ["Mo", 0.1733, 0.246, 0.0627], ["S", 0.8402, 0.9104, 0.997], ["S", 0.8399, 0.9123, 0.1288], ["Mo", 0.34, 0.5784, 0.0627], ["S", 0.0068, 0.2471, 0.9967], ["S", 0.0046, 0.2433, 0.1278], ["Mo", 0.5069, 0.913, 0.0615], ["S", 0.1731, 0.5792, 0.9974], ["S", 0.174, 0.5783, 0.1298], ["Mo", 0.5056, 0.4117, 0.063], ["S", 0.1733, 0.0791, 0.9976], ["S", 0.1738, 0.0798, 0.1292], ["Mo", 0.6738, 0.7454, 0.0626], ["S", 0.3398, 0.4121, 0.9964], ["S", 0.3391, 0.4117, 0.1289], ["Mo", 0.8394, 0.078, 0.062], ["S", 0.5068, 0.745, 0.996], ["S", 0.5081, 0.7478, 0.1266], ["Mo", 0.6735, 0.2458, 0.0623], ["S", 0.3387, 0.9117, 0.9967], ["S", 0.3424, 0.9132, 0.1292], ["Mo", 0.8401, 0.5788, 0.0635], ["S", 0.506, 0.2453, 0.9967], ["S", 0.5066, 0.2459, 0.1285], ["Mo", 0.0072, 0.9124, 0.0634], ["S", 0.6724, 0.5773, 0.9975], ["S", 0.6724, 0.5789, 0.1293], ["Mo", 0.006, 0.4123, 0.0632], ["S", 0.6737, 0.0798, 0.9956], ["S", 0.6731, 0.0778, 0.1279], ["O", 0.3058, 0.5476, 0.4687], ["Y", 0.1718, 0.6318, 0.5899], ["Hf", 0.6798, 0.1972, 0.8011], ["O", 0.4978, 0.8296, 0.5217], ["O", 0.6823, 0.8348, 0.6272], ["O", 0.8593, 0.1043, 0.5976], ["O", 0.832, 0.7672, 0.3336], ["Y", 0.5097, 0.0943, 0.6508], ["Y", 0.8096, 0.3, 0.5511], ["O", 0.8501, 0.2131, 0.7307], ["O", 0.1031, 0.3504, 0.2501], ["O", 0.6113, 0.1306, 0.3531], ["O", 0.732, 0.3871, 0.7542], ["Hf", 0.0242, 0.7173, 0.4787], ["Y", 0.2015, 0.1335, 0.7143], ["O", 0.8237, 0.58, 0.6553], ["Hf", 0.3564, 0.0366, 0.8089], ["O", 0.0258, 0.5584, 0.7397], ["O", 0.4102, 0.9352, 0.4283], ["Y", 0.5187, 0.6841, 0.3195], ["O", 0.0062, 0.4098, 0.6218], ["O", 0.4162, 0.2343, 0.6576], ["O", 0.7062, 0.2912, 0.6438], ["Hf", 0.6961, 0.9338, 0.5546], ["O", 0.1706, 0.7929, 0.6378], ["O", 0.5303, 0.1735, 0.8517], ["Y", 0.0424, 0.0978, 0.4694], ["O", 0.0335, 0.9401, 0.6558], ["O", 0.8505, 0.6972, 0.8813], ["Hf", 0.7528, 0.6177, 0.5796], ["Y", 0.7656, 0.1049, 0.4103], ["O", 0.3734, 0.6613, 0.6179], ["O", 0.0019, 0.2741, 0.5104], ["O", 0.9494, 0.3192, 0.3734], ["Y", 0.0133, 0.751, 0.7044], ["O", 0.4044, 0.8046, 0.3122], ["Y", 0.1894, 0.572, 0.2713], ["Hf", 0.2704, 0.8256, 0.362], ["Y", 0.5943, 0.9978, 0.2775], ["O", 0.1434, 0.1118, 0.5563], ["O", 0.4418, 0.1575, 0.4815], ["Hf", 0.1329, 0.9233, 0.5872], ["Y", 0.7692, 0.7904, 0.4301], ["Y", 0.6004, 0.4252, 0.6907], ["O", 0.0943, 0.6521, 0.858], ["O", 0.0239, 0.8942, 0.4567], ["O", 0.0115, 0.5357, 0.5152], ["O", 0.5646, 0.5472, 0.6193], ["O", 0.4601, 0.6608, 0.8351], ["Hf", 0.5178, 0.6882, 0.6787], ["O", 0.1354, 0.737, 0.2994], ["Y", 0.8781, 0.5449, 0.8243], ["Y", 0.8609, 0.0142, 0.6861], ["O", 0.7327, 0.2552, 0.4637], ["Hf", 0.4505, 0.1331, 0.3949], ["O", 0.7034, 0.0332, 0.8223], ["O", 0.4943, 0.5253, 0.7304], ["O", 0.9943, 0.0545, 0.7648], ["O", 0.0848, 0.2133, 0.6708], ["O", 0.3955, 0.7289, 0.7305], ["Y", 0.9902, 0.9016, 0.8272], ["Y", 0.0873, 0.4477, 0.4474], ["O", 0.6658, 0.8446, 0.7328], ["Hf", 0.4243, 0.9692, 0.5138], ["O", 0.5116, 0.0779, 0.7436], ["O", 0.9388, 0.0529, 0.382], ["O", 0.2773, 0.3904, 0.5751], ["Y", 0.2242, 0.6247, 0.7931], ["O", 0.6681, 0.852, 0.2559], ["O", 0.6715, 0.8915, 0.3649], ["O", 0.8033, 0.9892, 0.4806], ["Hf", 0.3814, 0.4446, 0.4189], ["O", 0.3924, 0.5973, 0.2383], ["O", 0.288, 0.0109, 0.3487], ["Y", 0.3859, 0.2677, 0.5601], ["Hf", 0.0776, 0.2645, 0.5927], ["O", 0.186, 0.4058, 0.8046], ["O", 0.9727, 0.0686, 0.8802], ["Hf", 0.8405, 0.942, 0.3068], ["Hf", 0.81, 0.3154, 0.3101], ["O", 0.6548, 0.2162, 0.2456], ["O", 0.3462, 0.2265, 0.7859], ["O", 0.46, 0.3171, 0.3884], ["O", 0.8252, 0.1279, 0.2949], ["O", 0.9467, 0.4859, 0.2739], ["O", 0.863, 0.3334, 0.84], ["O", 0.7096, 0.4421, 0.5431], ["Y", 0.9726, 0.2159, 0.8142], ["Y", 0.3939, 0.4422, 0.81], ["Y", 0.0916, 0.2491, 0.3333], ["O", 0.9568, 0.7542, 0.5574], ["Hf", 0.8804, 0.3859, 0.6932], ["Hf", 0.5407, 0.8435, 0.7962], ["O", 0.4736, 0.4311, 0.4921], ["O", 0.2155, 0.8188, 0.5244], ["O", 0.7536, 0.4235, 0.3585], ["Y", 0.4509, 0.6022, 0.5405], ["O", 0.8843, 0.715, 0.7755], ["O", 0.6081, 0.0699, 0.5659], ["O", 0.351, 0.0422, 0.5821], ["O", 0.0463, 0.0565, 0.2753], ["O", 0.8373, 0.6259, 0.4382], ["O", 0.1807, 0.2793, 0.4192], ["O", 0.3696, 0.8602, 0.8199], ["O", 0.1744, 0.9383, 0.7592], ["O", 0.6912, 0.729, 0.5248], ["O", 0.5676, 0.6114, 0.3973], ["Y", 0.9244, 0.634, 0.3404], ["O", 0.199, 0.9704, 0.8726], ["O", 0.1066, 0.6707, 0.4087], ["Y", 0.6608, 0.4131, 0.4483], ["O", 0.282, 0.4987, 0.3452], ["H", 0.0195, 0.2889, 0.2292], ["H", 0.1096, 0.0206, 0.2811], ["H", 0.4563, 0.6628, 0.2109], ["H", 0.6377, 0.2653, 0.216], ["H", 0.1409, 0.7435, 0.8758], ["H", 0.8975, 0.0391, 0.9071], ["H", 0.8457, 0.6943, 0.9217], ["H", 0.2153, 0.0199, 0.9079]]}, "definitions": "The barrier for holes is the channel's valence edge less the insulator's, and that for electrons is the insulator's conduction edge less the channel's. By our own rule, the glass's valence edge passes over one filled level for every 20 anions, which in oxides usually puts it 0.2 to 0.7 eV under the highest, and with nitrogen can put it further. Its conduction edge passes over up to as many empty levels that are spread over fewer than ten atoms.", "run_times": ["r²SCAN and HSE06 on the channel in our DFT code, 2 runs (3 to 12 atoms): 8 to 30 s each on 16 vCPUs (AMD EPYC, Intel Xeon).", "melt, quench and vibrations of the glass with PET-MAD, 6 runs (100 atoms): 817 to 2,435 s each on 4 vCPUs (AMD EPYC, Intel Xeon).", "r²SCAN relaxation of the glass in our DFT code, 6 runs (100 atoms): 162 to 617 s each on 16 vCPUs (AMD EPYC, Intel Xeon).", "levels of the glass in our DFT code, once with HSE06 and twice with dielectric-dependent PBE0, 6 runs (100 atoms): 438 to 1,400 s each on 16 vCPUs (AMD EPYC, Intel Xeon).", "melt and quench of the film with PET-MAD, 16 runs (120 atoms): 1,309 to 3,450 s each on 4 vCPUs (AMD EPYC).", "relaxation of the sheet on the film with PET-MAD and D3, 16 runs (156 atoms): 370 to 601 s each on 4 vCPUs (AMD EPYC).", "r²SCAN+rVV10 relaxation of the stack in our DFT code, 16 runs (156 atoms): 68 to 135 s each on 16 vCPUs (AMD EPYC, Intel Xeon)."]}